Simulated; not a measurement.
{"formula": "K2CaZn2O4", "space_group": "C2/m", "property": "refractive index and optical absorption", "method": {"name": "r²SCAN by independent particles, moved to HSE06's gap, without excitons, local fields, phonons or spin–orbit coupling", "program": "dft", "known_error": "In our tests on 54 crystals with direct gaps over 1.2 eV, it missed the refractive index measured below the gap by 3% on average, while Abbe numbers were about a quarter too high, and absorption near the edge was often only half the measured."}, "notes": ["The onsets share the error of HSE06's gap. In our tests on 31 oxides and halides of Zn, Cd, Ga, In, Ge, Sn or Sb, HSE06's gap was nearly always narrower than the measured one, by 0.55 eV on average.", "The remaining notes are on the crystal's structure and ground state.", "The gap of an oxide of Zn, Cd, In or tetravalent Sn in r²SCAN is often half the real one."], "structure": {"cell": {"a": 13.278, "b": 3.435, "c": 6.432, "beta": 109.99}, "sites": [["K", "4i", 0.1219, 0, 0.5283], ["Ca", "2a", 0, 0, 0], ["Zn", "4i", 0.3293, 0, 0.0247], ["O", "4i", 0.2061, 0, 0.1505], ["O", "4i", 0.4732, 0, 0.2208]], "relaxed_in": "r²SCAN", "starting_structure": "a calculated one from the Alexandria database"}, "values": {"refractive_index_at_long_wavelengths": 1.77, "electronic_permittivity": 3.15, "refractive_index_at_589_nm": 1.81, "refractive_index_at_589_nm_by_polarisation": {"nearly perpendicular to the ab plane": 1.77, "along b": 1.83, "at 7° from a": 1.84}, "birefringence_at_long_wavelengths": 0.057, "birefringence_at_589_nm": 0.063, "abbe_number": 25, "onset_of_direct_absorption_at_1_per_μm_eV": 3.57, "onset_above_band_gap_eV": 0.06, "onset_of_direct_absorption_at_10_per_μm_eV": 4.54, "direct_absorption_at_589_nm_per_μm": 0, "efficiency_of_an_ideal_solar_cell_0.5_μm_thick_by_direct_absorption_percent": 1.0}, "ground_state": {"method": "r²SCAN", "program": "dft", "energy_above_hull_meV_per_atom": 49, "magnetic_order": "none"}, "notes_on_the_results": {"notes": ["Every transition is moved up by 1.06 eV, which makes the least direct gap 3.53 eV, as in HSE06. The band gap in HSE06 is 3.51 eV, and without phonons nothing is absorbed between the two.", "The transition across r²SCAN's least direct gap, at Γ, is allowed: its Kane energy 2|p|²/m is 1.84 eV, as a mean over polarisations. That is summed over the 2 transitions within about 0.03 eV of the lowest.", "Some polarisation reaches 1 per μm at 3.54 eV, and at 3.82 eV all of them do, a spread of 0.28 eV. The first polarisation lies along c and the last perpendicular to the bc plane, 89° apart.", "Up to 11 eV, the mean ε₂, smoothed by 0.1 eV, has peaks of 1.2 at 5.5 eV and 3.5 at 8.6 eV."]}, "run_times": {"this_property": ["HSE06 single point with band energies (9 atoms, 80 k-points, bands at 5 k-points): 13 s on 16 vCPUs (Intel Xeon).", "r²SCAN single point with independent-particle optics (9 atoms, 135 k-points, 73 bands, k·p interpolation between the k-points): 55 s on 4 vCPUs (Intel Xeon).", "r²SCAN single point with independent-particle optics (9 atoms, 135 k-points, 1 k-point for the optics, 19 empty bands): 15 s on 4 vCPUs (Intel Xeon).", "Together these used 8.1 vCPU-minutes."]}}